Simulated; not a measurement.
{"formula": "Zn2VN3", "space_group": "Cmc2_1", "property": "point defect", "of": {"defect": "N on Zn's site"}, "method": {"name": "HSE06 supercell at one k-point, with the atoms held where r²SCAN left them after a search in PBEsol, and corrected for its size", "program": "VASP 6.6.1, with our DFT code for the band gap and the permittivities, and pydefect 0.10.1 for the correction"}, "notes": ["Charges from +3 to −1 were calculated, in a supercell of 72 atoms whose images lie 9.5 Å apart. There, at one mean-value k-point, away from Γ, VASP relaxed 18 defect structures with PBEsol, and then, with r²SCAN, the best at each charge that the defect held. A relaxation stops, often at its first step in the second functional, once it is predicted to gain under 4 meV more in the first or 8 meV in the second, and that gain is counted. One that runs out of steps may have up to 50 meV left. The size correction (after Kumagai and Oba) uses a static permittivity of 14.6 to 17.3 by axis.", "Only the nearest neighbours are listed, so longer bonds may be left out.", "The remaining notes are on the crystal's structure and ground state.", "The gap in r²SCAN is typically 20 to 30% too narrow, by our tests."], "caution": "Some of these results are doubtful; see the notes after them.", "values": {"host_band_gap_eV": 2.35, "stable_charges": null, "transition_levels": [{"charges": "+3/+2", "above_valence_band_eV": 0.76, "below_conduction_band_eV": 1.59}, {"charges": "+2/+1", "above_valence_band_eV": null, "below_conduction_band_eV": null}, {"charges": "+1/0", "above_valence_band_eV": null, "below_conduction_band_eV": null}, {"charges": "0/-1", "above_valence_band_eV": null, "below_conduction_band_eV": null}]}, "structure": {"cell": {"a": 9.475, "b": 5.555, "c": 5.225}, "sites": [["Zn", "8b", 0.1665, 0.1642, 0], ["V", "4a", 0, 0.337, 0.4885], ["N", "4a", 0, 0.3548, 0.8453], ["N", "8b", 0.1524, 0.1803, 0.3869]], "relaxed_in": "r²SCAN", "starting_structure": "a calculated one from the Materials Project"}, "ground_state": {"method": "r²SCAN", "program": "our DFT code", "energy_above_hull_meV_per_atom": 0, "magnetic_order": "none"}, "notes_on_the_results": {"notes": ["VASP then ran HSE06 on five of the defect's structures and on the perfect cell, with the atoms held. Those are the states that were stable in r²SCAN or might become so, and the hybrid hasn't tested any other charge. The valence-band top is the perfect cell's highest level, moved by r²SCAN's step from its k-point to the true top, and the gap of 2.3 eV is HSE06's by our DFT code.", "The study in r²SCAN has these doubts. A separate search, for the crystal's doping limits, found this defect lower, with a formation energy at the valence-band top of 6.87 eV at a charge of −1 and 9.23 eV at −2. So which charges are stable isn't settled, nor is any level or energy that this undercuts. The hybrid ran only on its structures, so a level beside a charge of +1, 0, −1 and −2 isn't settled here either.", "As the Fermi level rises through the gap, the defect's charge seems to go from +3 to +2, then +1, then 0, then −1. (+3/+2) lies 0.76 eV above the valence-band top and 1.59 eV below the conduction-band bottom. (+2/+1) isn't settled, and came out 1.01 eV above the valence-band top and 1.34 eV below the conduction-band bottom. (+1/0) isn't settled, and came out 1.55 eV above the valence-band top and 0.80 eV below the conduction-band bottom. (0/−1) isn't settled, and came out 1.92 eV above the valence-band top and 0.43 eV below the conduction-band bottom.", "Counting from the valence-band top, the study from r²SCAN's energies, in the same gap, has (+3/+2) at 0.78 eV; (+2/+1) at 0.89 eV; (+1/0) at 1.50 eV; (0/−1) at 1.85 eV. Not all of that study's levels are settled.", "At a charge of +3, it has 3 N at 1.33 to 1.38 Å, where Zn had 4 N at 2.01 to 2.06 Å (of which 1 N is now 2.81 Å away), and lies 0.5 Å off the site. At a charge of +2, with one unpaired electron and 40% of the atoms' spin on one N, it has 3 N at 1.39 to 1.41 Å, where Zn had 4 N at 2.01 to 2.06 Å (of which 1 N is now 2.78 Å away), and lies 0.5 Å off the site. At a charge of +1, it has 2 N at 1.29 to 1.35 Å, where Zn had 4 N at 2.01 to 2.06 Å (of which 2 N are now 2.76 to 3.30 Å away), and lies 1.2 Å off the site. At a charge of 0, with one unpaired electron and 66% of the atoms' spin on one N and two V, it has 2 N at 1.35 to 1.39 Å, where Zn had 4 N at 2.01 to 2.06 Å (of which 2 N are now 2.65 to 3.30 Å away), and lies 1.2 Å off the site. At a charge of −1, it has 2 N at 1.41 to 1.44 Å, where Zn had 4 N at 2.01 to 2.06 Å (of which 2 N are now 2.59 to 3.31 Å away), and lies 1.1 Å off the site.", "At a charge of +3, HSE06 leaves a force of 1.8 eV/Å, net of any in the perfect cell, on an atom, so that state might gain up to some tenths of an eV by relaxing."], "on_the_method": {"known_error": "This sort of defect wasn't checked systematically, but donors' levels deeper than 0.1 eV were 0.3 eV from measured ones on average, and anion vacancies' 0.5 eV."}}, "run_times": {"this_property": ["Our DFT code, r²SCAN single point (12 atoms, 72 k-points): 14 s on 4 vCPUs (Intel Xeon).", "Our DFT code, HSE06 single point with band energies (12 atoms, 5×5×5 k-mesh, bands at 5 k-points): 86 s on 16 vCPUs (AMD EPYC).", "Our DFT code, r²SCAN single point with band energies (12 atoms, 126 k-points, bands at 4 k-points): 11 s on 4 vCPUs (Intel Xeon 6975P-C).", "Our DFT code, r²SCAN DFPT Γ-point phonons, permittivity and Born charges with their ground state (12 atoms, 5×5×5 k-mesh, further k-points of its own for the field's response): 2.1 min on 4 vCPUs (Intel Xeon 6975P-C).", "pydefect, finite-size charge corrections, 23 runs: 2 to 3 s each on 4 vCPUs, summing to 53 s.", "Its runs, timed or not, include those on the perfect crystal, and the semilocal search for the defect's structures."]}}